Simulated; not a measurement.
{"material": "amorphous Al₀.₆Be₀.₄O₁.₃ on GaN", "family": "amorphous insulators on GaN and silicon carbide", "design": {"channel": "GaN", "host": "Al", "guest": "Be", "share": 0.4, "nitrogen": 0}, "what": "one periodic stack of amorphous Al₀.₆Be₀.₄O₁.₃ and GaN(0001), with two interfaces", "formula": "Al36Be24Ga120H18N120O87", "method": "Quenched from the melt with the learned potential PET-MAD, and partly relaxed in r²SCAN with the channel's inner planes held. The barriers use this stack's line-up, HSE06 edges for the channel, and dielectric-dependent PBE0 edges for the vibrating glass. The channel is two mirrored halves, whose backs are capped with hydrogen and face each other across a gap.", "check_against_measurements": {"summary": "Barriers for holes were compared with 18 photoemission values from three groups, mostly of simple oxides on GaN. A change of insulator within one group's values was 0.63 eV off, against 1.03 eV for predicting no change, but among the metal oxides alone it was hardly better than predicting no change. Barriers for electrons failed the same check (1.6 eV off, no better than no change), and oxynitrides, the interface's own dipole and the other properties are unchecked.", "properties": {"barrier for holes": {"bar": "missed, with an error in a change of 0.63 eV, where 0.5 was allowed and predicting no change gives 1.03", "least_change_taken_as_resolved": "0.65 eV"}}, "failed": {"barrier for electrons": "an error in a change of 1.63 eV, against a bar of 0.50 and 1.60 for predicting no change"}}, "known_limit": "Against 12 measured cases on GaN and SiC, ten of this method's conduction edges were within about 0.8 eV, as often high as low. MgO's was about 3 eV too low, and that of an oxide of Al and Ti 1.5 eV too high. So a change in the barrier for electrons between insulators was no better than predicting none.", "caveats": ["By our own rule, a cell is partly crystallised if its cations' strongest Bragg peak is over half a perfect crystal's. Glassy ones have 0.15 to 0.4 of it, and some lie between.", "The hybrid's gaps of these glasses can miss those of real films by about 2 eV either way. Silica's is 9.9 eV against a measured 8.9 (Afanas'ev and Stesmans, 2000), and MgO's barriers on GaN are 2.3 eV for holes and 0.1 for electrons, against a measured 1.2 and 2.8 (Supardan and colleagues, 2019)."], "against_photoemission": "This very pair wasn't compared. In the check's Al₂O₃ on GaN, the insulator's conduction edge over the channel's valence edge is 0.13 eV above the median of 3 series of measurements (whose values span 0.8 eV), and the barrier for holes is within 0.1 eV of the median of 2 series of measurements (whose values span 0.8 eV). In the check's Al₀.₆₄Ti₀.₃₆O₁.₆₈ on GaN, the insulator's conduction edge over the channel's valence edge is 1.55 eV above one group's measured value, and the barrier for holes is 0.66 eV above one group's measured value. This design may miss by another amount.", "quench_ps": 14.1, "partly_crystallised": false, "strongest_bragg_peak_of_the_cations": 0.229, "barriers_ev": {"electrons": 2.226, "holes": 2.267}, "r2scan_gap_at_one_k_point_ev": 2.246, "largest_force_left_ev_angstrom": 0.06, "structure_from_learned_potential": {"lattice_angstrom": [[9.567, 5.524, 0.0], [-9.567, 5.524, 0.0], [0.0, 0.0, 44.961]], "sites_fractional": [["Ga", 0.9999, 0.4969, 0.6253], ["Ga", 0.164, 0.8317, 0.6215], ["Ga", 0.0021, 0.9967, 0.621], ["Ga", 0.1666, 0.3293, 0.6201], ["Ga", 0.3316, 0.6675, 0.6198], ["Ga", 0.3294, 0.1621, 0.6229], ["Ga", 0.4977, 0.5032, 0.6252], ["Ga", 0.6665, 0.8308, 0.6217], ["Ga", 0.4957, 0.9975, 0.6244], ["Ga", 0.6645, 0.3261, 0.6275], ["Ga", 0.8294, 0.6628, 0.6279], ["Ga", 0.8321, 0.1649, 0.6234], ["N", 0.1623, 0.6641, 0.6085], ["N", 0.3325, 0.999, 0.6083], ["N", 0.1662, 0.1628, 0.6076], ["N", 0.3326, 0.5003, 0.6083], ["N", 0.5008, 0.8348, 0.6092], ["N", 0.4997, 0.3336, 0.6126], ["N", 0.6659, 0.6625, 0.6096], ["N", 0.8351, 0.0004, 0.6091], ["N", 0.6641, 0.1625, 0.6102], ["N", 0.829, 0.4953, 0.6123], ["N", 0.994, 0.8258, 0.6097], ["N", 0.9985, 0.3293, 0.6094], ["Ga", 0.1651, 0.6657, 0.5656], ["Ga", 0.3337, 0.0001, 0.5656], ["Ga", 0.1668, 0.166, 0.5649], ["Ga", 0.3343, 0.5002, 0.5654], ["Ga", 0.5007, 0.8345, 0.5658], ["Ga", 0.5009, 0.334, 0.5675], ["Ga", 0.6672, 0.6655, 0.5666], ["Ga", 0.8336, 0.0006, 0.5659], ["Ga", 0.6663, 0.1665, 0.5667], ["Ga", 0.8323, 0.4997, 0.5679], ["Ga", 0.9982, 0.8312, 0.5662], ["Ga", 0.9993, 0.3331, 0.5661], ["N", 0.0, 0.5, 0.552], ["N", 0.1667, 0.8333, 0.552], ["N", 0.0, 0.0, 0.552], ["N", 0.1667, 0.3333, 0.552], ["N", 0.3333, 0.6667, 0.552], ["N", 0.3333, 0.1667, 0.552], ["N", 0.5, 0.5, 0.552], ["N", 0.6667, 0.8333, 0.552], ["N", 0.5, 0.0, 0.552], ["N", 0.6667, 0.3333, 0.552], ["N", 0.8333, 0.6667, 0.552], ["N", 0.8333, 0.1667, 0.552], ["Ga", 0.0, 0.5, 0.5085], ["Ga", 0.1667, 0.8333, 0.5085], ["Ga", 0.0, 0.0, 0.5085], ["Ga", 0.1667, 0.3333, 0.5085], ["Ga", 0.3333, 0.6667, 0.5085], ["Ga", 0.3333, 0.1667, 0.5085], ["Ga", 0.5, 0.5, 0.5085], ["Ga", 0.6667, 0.8333, 0.5085], ["Ga", 0.5, 0.0, 0.5085], ["Ga", 0.6667, 0.3333, 0.5085], ["Ga", 0.8333, 0.6667, 0.5085], ["Ga", 0.8333, 0.1667, 0.5085], ["N", 0.1667, 0.6667, 0.4943], ["N", 0.3333, 1.0, 0.4943], ["N", 0.1667, 0.1667, 0.4943], ["N", 0.3333, 0.5, 0.4943], ["N", 0.5, 0.8333, 0.4943], ["N", 0.5, 0.3333, 0.4943], ["N", 0.6667, 0.6667, 0.4943], ["N", 0.8333, 1.0, 0.4943], ["N", 0.6667, 0.1667, 0.4943], ["N", 0.8333, 0.5, 0.4943], ["N", 0.0, 0.8333, 0.4943], ["N", 1.0, 0.3333, 0.4943], ["Ga", 0.1667, 0.6667, 0.4508], ["Ga", 0.3333, 1.0, 0.4508], ["Ga", 0.1667, 0.1667, 0.4508], ["Ga", 0.3333, 0.5, 0.4508], ["Ga", 0.5, 0.8333, 0.4508], ["Ga", 0.5, 0.3333, 0.4508], ["Ga", 0.6667, 0.6667, 0.4508], ["Ga", 0.8333, 1.0, 0.4508], ["Ga", 0.6667, 0.1667, 0.4508], ["Ga", 0.8333, 0.5, 0.4508], ["Ga", 0.0, 0.8333, 0.4508], ["Ga", 1.0, 0.3333, 0.4508], ["N", 0.0, 0.5, 0.4365], ["N", 0.1667, 0.8333, 0.4365], ["N", 0.0, 0.0, 0.4365], ["N", 0.1667, 0.3333, 0.4365], ["N", 0.3333, 0.6667, 0.4365], ["N", 0.3333, 0.1667, 0.4365], ["N", 0.5, 0.5, 0.4365], ["N", 0.6667, 0.8333, 0.4365], ["N", 0.5, 0.0, 0.4365], ["N", 0.6667, 0.3333, 0.4365], ["N", 0.8333, 0.6667, 0.4365], ["N", 0.8333, 0.1667, 0.4365], ["Ga", 0.0, 0.5, 0.393], ["Ga", 0.1667, 0.8333, 0.393], ["Ga", 0.0, 0.0, 0.393], ["Ga", 0.1667, 0.3333, 0.393], ["Ga", 0.3333, 0.6667, 0.393], ["Ga", 0.3333, 0.1667, 0.393], ["Ga", 0.5, 0.5, 0.393], ["Ga", 0.6667, 0.8333, 0.393], ["Ga", 0.5, 0.0, 0.393], ["Ga", 0.6667, 0.3333, 0.393], ["Ga", 0.8333, 0.6667, 0.393], ["Ga", 0.8333, 0.1667, 0.393], ["N", 0.1667, 0.6667, 0.3787], ["N", 0.3333, 1.0, 0.3787], ["N", 0.1667, 0.1667, 0.3787], ["N", 0.3333, 0.5, 0.3787], ["N", 0.5, 0.8333, 0.3787], ["N", 0.5, 0.3333, 0.3787], ["N", 0.6667, 0.6667, 0.3787], ["N", 0.8333, 1.0, 0.3787], ["N", 0.6667, 0.1667, 0.3787], ["N", 0.8333, 0.5, 0.3787], ["N", 0.0, 0.8333, 0.3787], ["N", 1.0, 0.3333, 0.3787], ["H", 0.3333, 1.0, 0.3561], ["H", 0.1667, 0.1667, 0.3561], ["H", 0.3333, 0.5, 0.3561], ["H", 0.5, 0.8333, 0.3561], ["H", 0.6667, 0.6667, 0.3561], ["H", 0.6667, 0.1667, 0.3561], ["H", 0.8333, 0.5, 0.3561], ["H", 0.0, 0.8333, 0.3561], ["H", 1.0, 0.3333, 0.3561], ["Ga", 0.0076, 0.5069, 0.9999], ["Ga", 0.1785, 0.8341, 0.9965], ["Ga", 0.0031, 0.0007, 0.0009], ["Ga", 0.1707, 0.33, 0.9989], ["Ga", 0.347, 0.6673, 0.9969], ["Ga", 0.3389, 0.1673, 0.0005], ["Ga", 0.4957, 0.4915, 0.9984], ["Ga", 0.6728, 0.8371, 0.0022], ["Ga", 0.5131, 0.0059, 0.0026], ["Ga", 0.6672, 0.3346, 0.0014], ["Ga", 0.8357, 0.6674, 0.0006], ["Ga", 0.8404, 0.1732, 0.0005], ["N", 0.1801, 0.6704, 0.0121], ["N", 0.3394, 0.0001, 0.0138], ["N", 0.1715, 0.1639, 0.0147], ["N", 0.3345, 0.4984, 0.0134], ["N", 0.504, 0.8343, 0.0143], ["N", 0.5019, 0.3321, 0.0154], ["N", 0.6644, 0.6625, 0.0139], ["N", 0.8382, 0.0052, 0.0152], ["N", 0.6756, 0.1739, 0.0157], ["N", 0.835, 0.4999, 0.0149], ["N", 0.0085, 0.8317, 0.0129], ["N", 0.0075, 0.3389, 0.0138], ["Ga", 0.1693, 0.6679, 0.0565], ["Ga", 0.3332, 0.9998, 0.0574], ["Ga", 0.1675, 0.1667, 0.0578], ["Ga", 0.3334, 0.4999, 0.057], ["Ga", 0.4995, 0.8324, 0.0578], ["Ga", 0.5002, 0.3334, 0.0582], ["Ga", 0.6657, 0.6649, 0.0575], ["Ga", 0.8341, 0.0011, 0.0582], ["Ga", 0.6683, 0.1682, 0.0585], ["Ga", 0.8333, 0.4997, 0.0579], ["Ga", 0.0018, 0.8328, 0.057], ["Ga", 0.0013, 0.3344, 0.0574], ["N", 0.0, 0.5, 0.072], ["N", 0.1667, 0.8333, 0.072], ["N", 0.0, 0.0, 0.072], ["N", 0.1667, 0.3333, 0.072], ["N", 0.3333, 0.6667, 0.072], ["N", 0.3333, 0.1667, 0.072], ["N", 0.5, 0.5, 0.072], ["N", 0.6667, 0.8333, 0.072], ["N", 0.5, 0.0, 0.072], ["N", 0.6667, 0.3333, 0.072], ["N", 0.8333, 0.6667, 0.072], ["N", 0.8333, 0.1667, 0.072], ["Ga", 0.0, 0.5, 0.1155], ["Ga", 0.1667, 0.8333, 0.1155], ["Ga", 0.0, 0.0, 0.1155], ["Ga", 0.1667, 0.3333, 0.1155], ["Ga", 0.3333, 0.6667, 0.1155], ["Ga", 0.3333, 0.1667, 0.1155], ["Ga", 0.5, 0.5, 0.1155], ["Ga", 0.6667, 0.8333, 0.1155], ["Ga", 0.5, 0.0, 0.1155], ["Ga", 0.6667, 0.3333, 0.1155], ["Ga", 0.8333, 0.6667, 0.1155], ["Ga", 0.8333, 0.1667, 0.1155], ["N", 0.1667, 0.6667, 0.1298], ["N", 0.3333, 1.0, 0.1298], ["N", 0.1667, 0.1667, 0.1298], ["N", 0.3333, 0.5, 0.1298], ["N", 0.5, 0.8333, 0.1298], ["N", 0.5, 0.3333, 0.1298], ["N", 0.6667, 0.6667, 0.1298], ["N", 0.8333, 1.0, 0.1298], ["N", 0.6667, 0.1667, 0.1298], ["N", 0.8333, 0.5, 0.1298], ["N", 0.0, 0.8333, 0.1298], ["N", 1.0, 0.3333, 0.1298], ["Ga", 0.1667, 0.6667, 0.1733], ["Ga", 0.3333, 1.0, 0.1733], ["Ga", 0.1667, 0.1667, 0.1733], ["Ga", 0.3333, 0.5, 0.1733], ["Ga", 0.5, 0.8333, 0.1733], ["Ga", 0.5, 0.3333, 0.1733], ["Ga", 0.6667, 0.6667, 0.1733], ["Ga", 0.8333, 1.0, 0.1733], ["Ga", 0.6667, 0.1667, 0.1733], ["Ga", 0.8333, 0.5, 0.1733], ["Ga", 0.0, 0.8333, 0.1733], ["Ga", 1.0, 0.3333, 0.1733], ["N", 0.0, 0.5, 0.1875], ["N", 0.1667, 0.8333, 0.1875], ["N", 0.0, 0.0, 0.1875], ["N", 0.1667, 0.3333, 0.1875], ["N", 0.3333, 0.6667, 0.1875], ["N", 0.3333, 0.1667, 0.1875], ["N", 0.5, 0.5, 0.1875], ["N", 0.6667, 0.8333, 0.1875], ["N", 0.5, 0.0, 0.1875], ["N", 0.6667, 0.3333, 0.1875], ["N", 0.8333, 0.6667, 0.1875], ["N", 0.8333, 0.1667, 0.1875], ["Ga", 0.0, 0.5, 0.2311], ["Ga", 0.1667, 0.8333, 0.2311], ["Ga", 0.0, 0.0, 0.2311], ["Ga", 0.1667, 0.3333, 0.2311], ["Ga", 0.3333, 0.6667, 0.2311], ["Ga", 0.3333, 0.1667, 0.2311], ["Ga", 0.5, 0.5, 0.2311], ["Ga", 0.6667, 0.8333, 0.2311], ["Ga", 0.5, 0.0, 0.2311], ["Ga", 0.6667, 0.3333, 0.2311], ["Ga", 0.8333, 0.6667, 0.2311], ["Ga", 0.8333, 0.1667, 0.2311], ["N", 0.1667, 0.6667, 0.2453], ["N", 0.3333, 1.0, 0.2453], ["N", 0.1667, 0.1667, 0.2453], ["N", 0.3333, 0.5, 0.2453], ["N", 0.5, 0.8333, 0.2453], ["N", 0.5, 0.3333, 0.2453], ["N", 0.6667, 0.6667, 0.2453], ["N", 0.8333, 1.0, 0.2453], ["N", 0.6667, 0.1667, 0.2453], ["N", 0.8333, 0.5, 0.2453], ["N", 0.0, 0.8333, 0.2453], ["N", 1.0, 0.3333, 0.2453], ["H", 0.3333, 1.0, 0.268], ["H", 0.1667, 0.1667, 0.268], ["H", 0.3333, 0.5, 0.268], ["H", 0.5, 0.8333, 0.268], ["H", 0.6667, 0.6667, 0.268], ["H", 0.6667, 0.1667, 0.268], ["H", 0.8333, 0.5, 0.268], ["H", 0.0, 0.8333, 0.268], ["H", 1.0, 0.3333, 0.268], ["O", 0.8645, 0.6343, 0.7871], ["Al", 0.4671, 0.5447, 0.7665], ["O", 0.1097, 0.7828, 0.7682], ["Al", 0.9935, 0.3204, 0.7855], ["O", 0.3672, 0.9299, 0.7617], ["O", 0.491, 0.3534, 0.8333], ["O", 0.4019, 0.9615, 0.9109], ["O", 0.2772, 0.7594, 0.7152], ["O", 0.6628, 0.6389, 0.8195], ["O", 0.9375, 0.8784, 0.9147], ["Al", 0.8481, 0.697, 0.709], ["O", 0.5388, 0.8381, 0.7286], ["Al", 0.8046, 0.8083, 0.9426], ["O", 0.8414, 0.7673, 0.7479], ["O", 0.9719, 0.4591, 0.7713], ["O", 0.8892, 0.4619, 0.9171], ["O", 0.6791, 0.7, 0.7101], ["O", 0.6754, 0.8347, 0.9615], ["Al", 0.0579, 0.1909, 0.8872], ["O", 0.3235, 0.6186, 0.8528], ["Be", 0.4429, 0.7792, 0.8582], ["O", 0.8281, 0.9875, 0.7644], ["Al", 0.8466, 0.9905, 0.6754], ["Be", 0.268, 0.5571, 0.9357], ["Be", 0.2002, 0.128, 0.7811], ["Al", 0.3119, 0.51, 0.675], ["Al", 0.0564, 0.5577, 0.9339], ["Be", 0.0236, 0.2915, 0.9461], ["O", 0.5998, 0.1074, 0.7125], ["Be", 0.6526, 0.6845, 0.6767], ["Be", 0.2497, 0.825, 0.7893], ["O", 0.3721, 0.1691, 0.9586], ["O", 0.2978, 0.137, 0.6639], ["O", 0.3019, 0.0157, 0.7107], ["O", 0.4902, 0.5556, 0.6651], ["O", 0.719, 0.3194, 0.8242], ["Al", 0.3982, 0.0339, 0.9459], ["O", 0.1872, 0.3124, 0.8614], ["O", 0.435, 0.9115, 0.8537], ["Al", 0.8475, 0.2959, 0.9004], ["O", 0.6008, 0.7271, 0.7707], ["O", 0.9824, 0.2632, 0.9104], ["O", 0.6409, 0.2596, 0.6671], ["O", 0.4903, 0.2783, 0.713], ["Be", 0.3799, 0.0588, 0.784], ["O", 0.8229, 0.1374, 0.6657], ["Be", 0.5482, 0.2536, 0.8297], ["Al", 0.3179, 0.482, 0.8754], ["O", 0.8134, 0.747, 0.8634], ["O", 0.4493, 0.9753, 0.665], ["O", 0.5931, 0.8057, 0.8681], ["Be", 0.6546, 0.7591, 0.8026], ["Al", 0.3245, 0.2103, 0.731], ["O", 0.7984, 0.6629, 0.6683], ["O", 0.699, 0.4534, 0.876], ["O", 0.8889, 0.3447, 0.7135], ["O", 0.6434, 0.7021, 0.9181], ["O", 0.1225, 0.9548, 0.8651], ["Al", 0.5151, 0.3489, 0.8746], ["O", 0.3398, 0.3738, 0.7436], ["Be", 0.6948, 0.1374, 0.9454], ["Be", 0.2822, 0.8187, 0.9241], ["O", 0.6983, 0.0922, 0.8573], ["Al", 0.6261, 0.3879, 0.7375], ["O", 0.8466, 0.2043, 0.9595], ["O", 0.0146, 0.0092, 0.6629], ["O", 0.4895, 0.1641, 0.8615], ["Be", 0.5051, 0.3306, 0.9459], ["O", 0.3387, 0.1565, 0.7674], ["Al", 0.6814, 0.2091, 0.7904], ["Al", 0.0125, 0.6093, 0.7942], ["Al", 0.4732, 0.1308, 0.6891], ["O", 0.491, 0.517, 0.8683], ["O", 0.0001, 0.4724, 0.664], ["Al", 0.9783, 0.0807, 0.742], ["O", 0.5059, 0.129, 0.8061], ["O", 0.2212, 0.3363, 0.6596], ["O", 0.1666, 0.153, 0.7088], ["Al", 0.209, 0.4151, 0.7386], ["Be", 0.5163, 0.5028, 0.8268], ["O", 0.0531, 0.266, 0.7538], ["Al", 0.5399, 0.0551, 0.882], ["Be", 0.383, 0.7235, 0.7331], ["O", 0.0436, 0.8245, 0.7109], ["O", 0.9628, 0.9633, 0.9618], ["O", 0.9784, 0.589, 0.9647], ["O", 0.5516, 0.0516, 0.9621], ["Be", 0.2067, 0.2061, 0.676], ["O", 0.1348, 0.3849, 0.8102], ["O", 0.9765, 0.8642, 0.8125], ["O", 0.202, 0.6704, 0.8018], ["O", 0.8038, 0.5302, 0.7286], ["Be", 0.7544, 0.0185, 0.7893], ["Al", 0.2713, 0.5639, 0.8149], ["Al", 0.7525, 0.2198, 0.6904], ["O", 0.444, 0.3128, 0.9116], ["O", 0.5997, 0.497, 0.761], ["Al", 0.3065, 0.8092, 0.6774], ["Al", 0.9575, 0.8983, 0.8773], ["Al", 0.6404, 0.6777, 0.8796], ["O", 0.2476, 0.8698, 0.9558], ["O", 0.1728, 0.8394, 0.6625], ["Al", 0.2923, 0.3101, 0.9333], ["O", 0.3197, 0.6672, 0.6616], ["O", 0.4463, 0.4254, 0.9596], ["Al", 0.1462, 0.9684, 0.6853], ["Al", 0.8423, 0.6928, 0.8259], ["O", 0.1776, 0.4577, 0.7032], ["O", 0.212, 0.6656, 0.916], ["O", 0.1732, 0.1519, 0.8136], ["O", 0.6425, 0.0483, 0.7739], ["Be", 0.4146, 0.0167, 0.8345], ["Be", 0.8574, 0.4139, 0.7426], ["Be", 0.0422, 0.0143, 0.9324], ["O", 0.2903, 0.4579, 0.9134], ["O", 0.3304, 0.5881, 0.7517], ["O", 0.7183, 0.909, 0.8156], ["O", 0.2698, 0.9529, 0.8121], ["Al", 0.7388, 0.9603, 0.8527], ["O", 0.6583, 0.361, 0.9588], ["O", 0.1149, 0.4615, 0.9527], ["O", 0.7947, 0.6557, 0.9586], ["O", 0.7055, 0.3109, 0.7583], ["O", 0.0799, 0.0194, 0.7613], ["O", 0.8904, 0.3466, 0.863], ["O", 0.6991, 0.8393, 0.6617], ["O", 0.8423, 0.1989, 0.805], ["Al", 0.709, 0.8304, 0.7393], ["Al", 0.2072, 0.857, 0.7334], ["O", 0.4049, 0.5229, 0.805], ["Al", 0.8185, 0.4504, 0.8521], ["Al", 0.8092, 0.5112, 0.9466], ["Al", 0.1402, 0.9862, 0.8285], ["Be", 0.5503, 0.7175, 0.9437], ["Be", 0.1741, 0.2812, 0.8273], ["Be", 0.7942, 0.2293, 0.8395], ["Be", 0.7629, 0.6081, 0.7608], ["Al", 0.9795, 0.8389, 0.7733], ["O", 0.9415, 0.6021, 0.8338], ["O", 0.1466, 0.2658, 0.9601], ["O", 0.679, 0.1606, 0.9113], ["O", 0.86, 0.9862, 0.7128], ["O", 0.1461, 0.1449, 0.9138], ["O", 0.9169, 0.0364, 0.8684], ["Al", 0.5407, 0.9866, 0.7428], ["O", 0.3977, 0.6637, 0.9559], ["Be", 0.0252, 0.4308, 0.6934]]}, "structure_after_r2scan": {"lattice_angstrom": [[9.567, 5.524, 0.0], [-9.567, 5.524, 0.0], [0.0, 0.0, 44.961]], "sites_fractional": [["Ga", 0.9978, 0.498, 0.6254], ["Ga", 0.161, 0.8331, 0.6221], ["Ga", 0.9992, 0.9966, 0.6215], ["Ga", 0.1654, 0.3298, 0.6204], ["Ga", 0.3294, 0.6693, 0.6203], ["Ga", 0.3303, 0.1638, 0.6226], ["Ga", 0.4953, 0.5052, 0.6255], ["Ga", 0.6648, 0.8326, 0.6219], ["Ga", 0.493, 0.9975, 0.6249], ["Ga", 0.662, 0.3269, 0.6276], ["Ga", 0.8263, 0.6633, 0.6285], ["Ga", 0.8299, 0.1663, 0.6238], ["N", 0.1604, 0.6659, 0.6088], ["N", 0.3305, 0.9993, 0.6084], ["N", 0.1649, 0.163, 0.6081], ["N", 0.3304, 0.502, 0.6084], ["N", 0.4987, 0.8356, 0.6094], ["N", 0.4989, 0.3363, 0.6123], ["N", 0.664, 0.6642, 0.6098], ["N", 0.8337, 0.0021, 0.6092], ["N", 0.6618, 0.1629, 0.6104], ["N", 0.827, 0.4963, 0.6124], ["N", 0.9912, 0.8261, 0.6098], ["N", 0.9973, 0.3301, 0.6096], ["Ga", 0.1649, 0.6661, 0.5658], ["Ga", 0.3334, 0.9999, 0.5658], ["Ga", 0.1667, 0.1659, 0.5653], ["Ga", 0.3341, 0.5006, 0.5655], ["Ga", 0.5004, 0.8347, 0.5659], ["Ga", 0.501, 0.3346, 0.5675], ["Ga", 0.6671, 0.6657, 0.5667], ["Ga", 0.8336, 0.001, 0.5659], ["Ga", 0.6658, 0.1663, 0.5668], ["Ga", 0.8319, 0.4998, 0.5681], ["Ga", 0.9978, 0.831, 0.5664], ["Ga", 0.9992, 0.3331, 0.5662], ["N", 0.0, 0.5, 0.552], ["N", 0.1667, 0.8333, 0.552], ["N", 0.0, 0.0, 0.552], ["N", 0.1667, 0.3333, 0.552], ["N", 0.3333, 0.6667, 0.552], ["N", 0.3333, 0.1667, 0.552], ["N", 0.5, 0.5, 0.552], ["N", 0.6667, 0.8333, 0.552], ["N", 0.5, 0.0, 0.552], ["N", 0.6667, 0.3333, 0.552], ["N", 0.8333, 0.6667, 0.552], ["N", 0.8333, 0.1667, 0.552], ["Ga", 0.0, 0.5, 0.5085], ["Ga", 0.1667, 0.8333, 0.5085], ["Ga", 0.0, 0.0, 0.5085], ["Ga", 0.1667, 0.3333, 0.5085], ["Ga", 0.3333, 0.6667, 0.5085], ["Ga", 0.3333, 0.1667, 0.5085], ["Ga", 0.5, 0.5, 0.5085], ["Ga", 0.6667, 0.8333, 0.5085], ["Ga", 0.5, 0.0, 0.5085], ["Ga", 0.6667, 0.3333, 0.5085], ["Ga", 0.8333, 0.6667, 0.5085], ["Ga", 0.8333, 0.1667, 0.5085], ["N", 0.1667, 0.6667, 0.4943], ["N", 0.3333, 1.0, 0.4943], ["N", 0.1667, 0.1667, 0.4943], ["N", 0.3333, 0.5, 0.4943], ["N", 0.5, 0.8333, 0.4943], ["N", 0.5, 0.3333, 0.4943], ["N", 0.6667, 0.6667, 0.4943], ["N", 0.8333, 1.0, 0.4943], ["N", 0.6667, 0.1667, 0.4943], ["N", 0.8333, 0.5, 0.4943], ["N", 0.0, 0.8333, 0.4943], ["N", 1.0, 0.3333, 0.4943], ["Ga", 0.1667, 0.6667, 0.4508], ["Ga", 0.3333, 1.0, 0.4508], ["Ga", 0.1667, 0.1667, 0.4508], ["Ga", 0.3333, 0.5, 0.4508], ["Ga", 0.5, 0.8333, 0.4508], ["Ga", 0.5, 0.3333, 0.4508], ["Ga", 0.6667, 0.6667, 0.4508], ["Ga", 0.8333, 1.0, 0.4508], ["Ga", 0.6667, 0.1667, 0.4508], ["Ga", 0.8333, 0.5, 0.4508], ["Ga", 0.0, 0.8333, 0.4508], ["Ga", 1.0, 0.3333, 0.4508], ["N", 0.0, 0.5, 0.4365], ["N", 0.1667, 0.8333, 0.4365], ["N", 0.0, 0.0, 0.4365], ["N", 0.1667, 0.3333, 0.4365], ["N", 0.3333, 0.6667, 0.4365], ["N", 0.3333, 0.1667, 0.4365], ["N", 0.5, 0.5, 0.4365], ["N", 0.6667, 0.8333, 0.4365], ["N", 0.5, 0.0, 0.4365], ["N", 0.6667, 0.3333, 0.4365], ["N", 0.8333, 0.6667, 0.4365], ["N", 0.8333, 0.1667, 0.4365], ["Ga", 0.0, 0.5, 0.393], ["Ga", 0.1667, 0.8333, 0.393], ["Ga", 0.0, 0.0, 0.393], ["Ga", 0.1667, 0.3333, 0.393], ["Ga", 0.3333, 0.6667, 0.393], ["Ga", 0.3333, 0.1667, 0.393], ["Ga", 0.5, 0.5, 0.393], ["Ga", 0.6667, 0.8333, 0.393], ["Ga", 0.5, 0.0, 0.393], ["Ga", 0.6667, 0.3333, 0.393], ["Ga", 0.8333, 0.6667, 0.393], ["Ga", 0.8333, 0.1667, 0.393], ["N", 0.1667, 0.6667, 0.3787], ["N", 0.3333, 1.0, 0.3787], ["N", 0.1667, 0.1667, 0.3787], ["N", 0.3333, 0.5, 0.3787], ["N", 0.5, 0.8333, 0.3787], ["N", 0.5, 0.3333, 0.3787], ["N", 0.6667, 0.6667, 0.3787], ["N", 0.8333, 1.0, 0.3787], ["N", 0.6667, 0.1667, 0.3787], ["N", 0.8333, 0.5, 0.3787], ["N", 0.0, 0.8333, 0.3787], ["N", 1.0, 0.3333, 0.3787], ["H", 0.3333, 1.0, 0.3561], ["H", 0.1667, 0.1667, 0.3561], ["H", 0.3333, 0.5, 0.3561], ["H", 0.5, 0.8333, 0.3561], ["H", 0.6667, 0.6667, 0.3561], ["H", 0.6667, 0.1667, 0.3561], ["H", 0.8333, 0.5, 0.3561], ["H", 0.0, 0.8333, 0.3561], ["H", 1.0, 0.3333, 0.3561], ["Ga", 0.0072, 0.5078, 0.9994], ["Ga", 0.1773, 0.8352, 0.997], ["Ga", 0.0025, 0.0019, 0.0011], ["Ga", 0.1693, 0.3312, 0.9993], ["Ga", 0.3456, 0.6682, 0.9975], ["Ga", 0.3387, 0.1682, 0.001], ["Ga", 0.4941, 0.4921, 0.9989], ["Ga", 0.6722, 0.838, 0.0026], ["Ga", 0.5124, 0.0065, 0.0029], ["Ga", 0.6664, 0.336, 0.0013], ["Ga", 0.8354, 0.6683, 0.0005], ["Ga", 0.8394, 0.1739, 0.0007], ["N", 0.1786, 0.6711, 0.0122], ["N", 0.3392, 0.0008, 0.0142], ["N", 0.1712, 0.1652, 0.0147], ["N", 0.3334, 0.4995, 0.0139], ["N", 0.5035, 0.8353, 0.0147], ["N", 0.5016, 0.3332, 0.0157], ["N", 0.6642, 0.6635, 0.014], ["N", 0.8378, 0.0064, 0.0154], ["N", 0.6749, 0.1751, 0.0158], ["N", 0.8344, 0.5008, 0.0148], ["N", 0.0076, 0.8328, 0.013], ["N", 0.0064, 0.3402, 0.014], ["Ga", 0.169, 0.6678, 0.0565], ["Ga", 0.3332, 0.9998, 0.0575], ["Ga", 0.1674, 0.1667, 0.0578], ["Ga", 0.3331, 0.5, 0.0571], ["Ga", 0.4994, 0.8327, 0.058], ["Ga", 0.5002, 0.3336, 0.0583], ["Ga", 0.6656, 0.665, 0.0575], ["Ga", 0.8341, 0.0014, 0.0582], ["Ga", 0.6683, 0.1685, 0.0585], ["Ga", 0.8333, 0.4999, 0.0578], ["Ga", 0.0016, 0.8329, 0.057], ["Ga", 0.0011, 0.3346, 0.0573], ["N", 0.0, 0.5, 0.072], ["N", 0.1667, 0.8333, 0.072], ["N", 0.0, 0.0, 0.072], ["N", 0.1667, 0.3333, 0.072], ["N", 0.3333, 0.6667, 0.072], ["N", 0.3333, 0.1667, 0.072], ["N", 0.5, 0.5, 0.072], ["N", 0.6667, 0.8333, 0.072], ["N", 0.5, 0.0, 0.072], ["N", 0.6667, 0.3333, 0.072], ["N", 0.8333, 0.6667, 0.072], ["N", 0.8333, 0.1667, 0.072], ["Ga", 0.0, 0.5, 0.1155], ["Ga", 0.1667, 0.8333, 0.1155], ["Ga", 0.0, 0.0, 0.1155], ["Ga", 0.1667, 0.3333, 0.1155], ["Ga", 0.3333, 0.6667, 0.1155], ["Ga", 0.3333, 0.1667, 0.1155], ["Ga", 0.5, 0.5, 0.1155], ["Ga", 0.6667, 0.8333, 0.1155], ["Ga", 0.5, 0.0, 0.1155], ["Ga", 0.6667, 0.3333, 0.1155], ["Ga", 0.8333, 0.6667, 0.1155], ["Ga", 0.8333, 0.1667, 0.1155], ["N", 0.1667, 0.6667, 0.1298], ["N", 0.3333, 1.0, 0.1298], ["N", 0.1667, 0.1667, 0.1298], ["N", 0.3333, 0.5, 0.1298], ["N", 0.5, 0.8333, 0.1298], ["N", 0.5, 0.3333, 0.1298], ["N", 0.6667, 0.6667, 0.1298], ["N", 0.8333, 1.0, 0.1298], ["N", 0.6667, 0.1667, 0.1298], ["N", 0.8333, 0.5, 0.1298], ["N", 0.0, 0.8333, 0.1298], ["N", 1.0, 0.3333, 0.1298], ["Ga", 0.1667, 0.6667, 0.1733], ["Ga", 0.3333, 1.0, 0.1733], ["Ga", 0.1667, 0.1667, 0.1733], ["Ga", 0.3333, 0.5, 0.1733], ["Ga", 0.5, 0.8333, 0.1733], ["Ga", 0.5, 0.3333, 0.1733], ["Ga", 0.6667, 0.6667, 0.1733], ["Ga", 0.8333, 1.0, 0.1733], ["Ga", 0.6667, 0.1667, 0.1733], ["Ga", 0.8333, 0.5, 0.1733], ["Ga", 0.0, 0.8333, 0.1733], ["Ga", 1.0, 0.3333, 0.1733], ["N", 0.0, 0.5, 0.1875], ["N", 0.1667, 0.8333, 0.1875], ["N", 0.0, 0.0, 0.1875], ["N", 0.1667, 0.3333, 0.1875], ["N", 0.3333, 0.6667, 0.1875], ["N", 0.3333, 0.1667, 0.1875], ["N", 0.5, 0.5, 0.1875], ["N", 0.6667, 0.8333, 0.1875], ["N", 0.5, 0.0, 0.1875], ["N", 0.6667, 0.3333, 0.1875], ["N", 0.8333, 0.6667, 0.1875], ["N", 0.8333, 0.1667, 0.1875], ["Ga", 0.0, 0.5, 0.2311], ["Ga", 0.1667, 0.8333, 0.2311], ["Ga", 0.0, 0.0, 0.2311], ["Ga", 0.1667, 0.3333, 0.2311], ["Ga", 0.3333, 0.6667, 0.2311], ["Ga", 0.3333, 0.1667, 0.2311], ["Ga", 0.5, 0.5, 0.2311], ["Ga", 0.6667, 0.8333, 0.2311], ["Ga", 0.5, 0.0, 0.2311], ["Ga", 0.6667, 0.3333, 0.2311], ["Ga", 0.8333, 0.6667, 0.2311], ["Ga", 0.8333, 0.1667, 0.2311], ["N", 0.1667, 0.6667, 0.2453], ["N", 0.3333, 1.0, 0.2453], ["N", 0.1667, 0.1667, 0.2453], ["N", 0.3333, 0.5, 0.2453], ["N", 0.5, 0.8333, 0.2453], ["N", 0.5, 0.3333, 0.2453], ["N", 0.6667, 0.6667, 0.2453], ["N", 0.8333, 1.0, 0.2453], ["N", 0.6667, 0.1667, 0.2453], ["N", 0.8333, 0.5, 0.2453], ["N", 0.0, 0.8333, 0.2453], ["N", 1.0, 0.3333, 0.2453], ["H", 0.3333, 1.0, 0.268], ["H", 0.1667, 0.1667, 0.268], ["H", 0.3333, 0.5, 0.268], ["H", 0.5, 0.8333, 0.268], ["H", 0.6667, 0.6667, 0.268], ["H", 0.6667, 0.1667, 0.268], ["H", 0.8333, 0.5, 0.268], ["H", 0.0, 0.8333, 0.268], ["H", 1.0, 0.3333, 0.268], ["O", 0.8509, 0.6369, 0.7875], ["Al", 0.4515, 0.5408, 0.7677], ["O", 0.0963, 0.7853, 0.7687], ["Al", 0.9803, 0.3245, 0.7861], ["O", 0.3535, 0.9292, 0.7624], ["O", 0.4809, 0.3569, 0.8346], ["O", 0.3998, 0.9638, 0.9114], ["O", 0.2638, 0.7572, 0.7159], ["O", 0.65, 0.6421, 0.8205], ["O", 0.9321, 0.8838, 0.9146], ["Al", 0.8369, 0.6991, 0.7094], ["O", 0.5247, 0.8382, 0.7299], ["Al", 0.801, 0.8116, 0.9425], ["O", 0.8271, 0.7688, 0.7483], ["O", 0.9598, 0.4626, 0.7717], ["O", 0.8857, 0.4669, 0.9172], ["O", 0.668, 0.7027, 0.7102], ["O", 0.6738, 0.8389, 0.962], ["Al", 0.0512, 0.1959, 0.8873], ["O", 0.3138, 0.6237, 0.8535], ["Be", 0.4338, 0.784, 0.859], ["O", 0.8046, 0.9837, 0.7651], ["Al", 0.8416, 0.9927, 0.6759], ["Be", 0.2649, 0.5638, 0.9363], ["Be", 0.1866, 0.1345, 0.7809], ["Al", 0.306, 0.5129, 0.6753], ["Al", 0.0522, 0.562, 0.9342], ["Be", 0.0199, 0.2969, 0.9464], ["O", 0.5895, 0.1083, 0.7128], ["Be", 0.6452, 0.6876, 0.6766], ["Be", 0.2361, 0.8263, 0.7898], ["O", 0.3739, 0.1696, 0.9596], ["O", 0.3081, 0.145, 0.6639], ["O", 0.2927, 0.013, 0.7109], ["O", 0.4847, 0.5593, 0.6653], ["O", 0.707, 0.3219, 0.825], ["Al", 0.3987, 0.0352, 0.9464], ["O", 0.1801, 0.318, 0.8617], ["O", 0.4264, 0.9162, 0.854], ["Al", 0.8429, 0.3015, 0.9002], ["O", 0.5845, 0.7234, 0.7717], ["O", 0.9791, 0.2714, 0.9106], ["O", 0.633, 0.2597, 0.6672], ["O", 0.48, 0.2784, 0.7137], ["Be", 0.3657, 0.0581, 0.7848], ["O", 0.8174, 0.1396, 0.6661], ["Be", 0.5364, 0.2557, 0.8309], ["Al", 0.3096, 0.4871, 0.8759], ["O", 0.8044, 0.7522, 0.8637], ["O", 0.4425, 0.9741, 0.6654], ["O", 0.584, 0.8116, 0.8697], ["Be", 0.6385, 0.7596, 0.8034], ["Al", 0.3149, 0.2088, 0.7316], ["O", 0.7898, 0.6642, 0.6687], ["O", 0.6917, 0.4578, 0.8775], ["O", 0.8791, 0.3463, 0.7137], ["O", 0.6383, 0.7055, 0.9186], ["O", 0.114, 0.9633, 0.8651], ["Al", 0.5076, 0.3528, 0.8757], ["O", 0.3222, 0.3675, 0.7454], ["Be", 0.6936, 0.1394, 0.9456], ["Be", 0.2795, 0.8216, 0.9246], ["O", 0.6899, 0.0974, 0.858], ["Al", 0.6153, 0.3899, 0.7378], ["O", 0.8448, 0.2076, 0.9599], ["O", 0.0039, 0.0009, 0.6633], ["O", 0.4822, 0.1702, 0.8631], ["Be", 0.4983, 0.3308, 0.9467], ["O", 0.3226, 0.152, 0.7678], ["Al", 0.6672, 0.2122, 0.7911], ["Al", 0.999, 0.6125, 0.7945], ["Al", 0.4623, 0.1316, 0.6886], ["O", 0.4825, 0.5222, 0.8692], ["O", 0.994, 0.4736, 0.6642], ["Al", 0.9546, 0.0808, 0.7441], ["O", 0.4918, 0.1317, 0.8072], ["O", 0.2227, 0.3401, 0.6599], ["O", 0.1682, 0.1536, 0.7068], ["Al", 0.1958, 0.4136, 0.7389], ["Be", 0.5043, 0.5052, 0.828], ["O", 0.0373, 0.267, 0.7544], ["Al", 0.5342, 0.0606, 0.8823], ["Be", 0.369, 0.7225, 0.7341], ["O", 0.0324, 0.8261, 0.7119], ["O", 0.9617, 0.9654, 0.962], ["O", 0.9729, 0.5921, 0.9649], ["O", 0.5515, 0.0513, 0.9625], ["Be", 0.2245, 0.2186, 0.6761], ["O", 0.1203, 0.3884, 0.8111], ["O", 0.9641, 0.8685, 0.8125], ["O", 0.1892, 0.6732, 0.8025], ["O", 0.7919, 0.5323, 0.7291], ["Be", 0.7343, 0.0178, 0.7902], ["Al", 0.2583, 0.5671, 0.8157], ["Al", 0.7428, 0.219, 0.6908], ["O", 0.4367, 0.3163, 0.9125], ["O", 0.5857, 0.4963, 0.7615], ["Al", 0.2978, 0.8108, 0.6781], ["Al", 0.9487, 0.9037, 0.8771], ["Al", 0.632, 0.6827, 0.88], ["O", 0.2479, 0.8717, 0.9565], ["O", 0.1652, 0.8428, 0.6632], ["Al", 0.2869, 0.3162, 0.9333], ["O", 0.3122, 0.6691, 0.6621], ["O", 0.4386, 0.424, 0.9606], ["Al", 0.1351, 0.9712, 0.6865], ["Al", 0.83, 0.6964, 0.826], ["O", 0.1691, 0.457, 0.7033], ["O", 0.2098, 0.6685, 0.9168], ["O", 0.1613, 0.1569, 0.8136], ["O", 0.6243, 0.0498, 0.775], ["Be", 0.4015, 0.0171, 0.8347], ["Be", 0.8461, 0.4156, 0.7428], ["Be", 0.038, 0.0185, 0.9323], ["O", 0.2846, 0.4633, 0.914], ["O", 0.3168, 0.5858, 0.7524], ["O", 0.7002, 0.9095, 0.8165], ["O", 0.2562, 0.9536, 0.8126], ["Al", 0.7281, 0.9642, 0.8533], ["O", 0.6546, 0.3655, 0.9591], ["O", 0.1106, 0.4675, 0.9539], ["O", 0.7907, 0.6592, 0.9587], ["O", 0.6941, 0.313, 0.7588], ["O", 0.0626, 0.0247, 0.7617], ["O", 0.8827, 0.3519, 0.8629], ["O", 0.693, 0.8429, 0.662], ["O", 0.8289, 0.2014, 0.8053], ["Al", 0.6909, 0.827, 0.74], ["Al", 0.1953, 0.8564, 0.7338], ["O", 0.3899, 0.5213, 0.8064], ["Al", 0.8082, 0.4546, 0.8527], ["Al", 0.8037, 0.5151, 0.9461], ["Al", 0.1282, 0.991, 0.8283], ["Be", 0.5479, 0.7229, 0.9442], ["Be", 0.1649, 0.287, 0.8274], ["Be", 0.7843, 0.2333, 0.8398], ["Be", 0.7489, 0.6102, 0.7614], ["Al", 0.9667, 0.8424, 0.7733], ["O", 0.9295, 0.6059, 0.8341], ["O", 0.1421, 0.2699, 0.9603], ["O", 0.6757, 0.1664, 0.9119], ["O", 0.8507, 0.9924, 0.7135], ["O", 0.1395, 0.1508, 0.9139], ["O", 0.9069, 0.0414, 0.869], ["Al", 0.5273, 0.9881, 0.7432], ["O", 0.3954, 0.6672, 0.9566], ["Be", 0.0162, 0.4309, 0.6937]]}, "definitions": "The barrier for holes is the channel's valence edge less the insulator's, and that for electrons is the insulator's conduction edge less the channel's. By our own rule, the glass's valence edge passes over one filled level for every 20 anions, which in oxides usually puts it 0.2 to 0.7 eV under the highest, and with nitrogen can put it further. Its conduction edge passes over up to as many empty levels that are spread over fewer than ten atoms.", "run_times": ["r²SCAN and HSE06 on the channel's crystal (4 atoms): 11 s on 16 vCPUs (Intel Xeon).", "melt, quench and vibrations of the glass with PET-MAD, 6 runs (131 atoms): 3,506 to 3,653 s each on 4 vCPUs (AMD EPYC).", "r²SCAN relaxation of the glass in the DFT code, 6 runs (131 atoms): 141 to 347 s each on 16 vCPUs (AMD EPYC, Intel Xeon).", "levels of the glass in the DFT code, once with HSE06 and twice with dielectric-dependent PBE0, 6 runs (131 atoms): 194 to 247 s each on 16 vCPUs (AMD EPYC, Intel Xeon).", "melt and quench of the insulator on the channel with PET-MAD, 10 runs (315 atoms): 1,652 to 4,198 s each on 16 vCPUs (AMD EPYC).", "r²SCAN relaxation of the stack in the DFT code, 10 runs (405 atoms): 335 to 1,091 s each on 16 vCPUs (AMD EPYC, Intel Xeon)."]}